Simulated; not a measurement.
{"material": "amorphous Sc₀.₆Ti₀.₄O₁.₇ on SiGe", "family": "amorphous insulators on silicon, germanium and other cubic channels", "design": {"channel": "SiGe", "host": "Sc", "guest": "Ti", "share": 0.4, "nitrogen": 0}, "what": "one cell of amorphous Sc₀.₆Ti₀.₄O₁.₇", "formula": "Sc24Ti16O68", "method": "Quenched from the melt with the learned potential PET-MAD, which also gave the vibrations, and relaxed with its cell in r²SCAN (our DFT code). The gap with vibrations is from one snapshot, so its difference from the gap at rest is noisy. A gap is at Γ. It passes over one filled level for every 20 anions, and up to as many empty ones that are spread over fewer than ten atoms. The optical permittivity is from r²SCAN in VASP.", "check_against_measurements": {"summary": "This method failed its check, against internal photoemission from one group on 12 channels and photoemission from seven groups on silicon. Between channels, a change in the insulator's conduction edge over the channel's valence edge was 0.68 eV off (root mean square), where 0.5 was allowed and predicting no change gives 0.70. A change of insulator was 0.69 eV off for electrons, against 0.64, and 0.87 for holes, against 0.92. Without silica, both were about twice as far off as predicting no change. Against internal photoemission, the conduction edges of insulators other than silica lay 0.5 eV too low on silicon, on average, and 0.5 eV too high on germanium. Barriers for holes were 0.7 eV too high on average, and Al₂O₃'s and HfO₂'s on silicon 0.9 to 2.3 eV too high. Nine of the alloy channels weren't compared, SiGe among them. The channel's gap, which the barrier for electrons subtracts, is unchecked, as are the density, the permittivity and the bonds.", "properties": {}}, "caveats": ["By our own rule, a cell is partly crystallised if its cations' strongest Bragg peak is over half a perfect crystal's. Glassy ones have 0.15 to 0.4 of it, and some lie between.", "The hybrid's gaps of these glasses can miss those of real films by about 2 eV either way. Silica's is 9.9 eV against a measured 8.9 (Afanas'ev and Stesmans, 2000)."], "quench_ps": 14.1, "partly_crystallised": false, "density_g_cm3": 3.502, "optical_permittivity_zz": 4.155, "gap_ev": {"r2scan": 3.738, "hse06": 4.975, "dielectric_dependent_pbe0": 5.654, "dielectric_dependent_pbe0_with_vibrations": 5.38}, "cations": {"Sc": {"anions_around": 5.958, "median_bond_angstrom": 2.118}, "Ti": {"anions_around": 5.25, "median_bond_angstrom": 1.912}}, "largest_force_left_ev_angstrom": 0.042, "structure_from_learned_potential": {"lattice_angstrom": [[11.194, 0.0, 0.0], [0.0, 11.194, 0.0], [0.0, 0.0, 11.194]], "sites_fractional": [["Ti", 0.1267, 0.4836, 0.1127], ["O", 0.1036, 0.4226, 0.7248], ["O", 0.3774, 0.1799, 0.6146], ["Ti", 0.2595, 0.5096, 0.439], ["Sc", 0.192, 0.5153, 0.8689], ["Ti", 0.7055, 0.3283, 0.7633], ["O", 0.1449, 0.2311, 0.5527], ["Sc", 0.3617, 0.6403, 0.6794], ["Sc", 0.3905, 0.5634, 0.1563], ["O", 0.8763, 0.3945, 0.8379], ["Sc", 0.5484, 0.8163, 0.1576], ["O", 0.3339, 0.4754, 0.7661], ["O", 0.3807, 0.5785, 0.3476], ["Sc", 0.1032, 0.0722, 0.23], ["Sc", 0.921, 0.7101, 0.5822], ["Sc", 0.6598, 0.6688, 0.8653], ["Ti", 0.597, 0.8045, 0.603], ["O", 0.187, 0.3728, 0.9805], ["Sc", 0.8729, 0.2675, 0.1951], ["O", 0.5689, 0.5865, 0.2002], ["O", 0.9154, 0.7448, 0.3937], ["O", 0.9198, 0.5383, 0.5223], ["O", 0.4446, 0.1674, 0.1191], ["Ti", 0.5472, 0.9887, 0.3986], ["O", 0.036, 0.5478, 0.9599], ["O", 0.0083, 0.8618, 0.8194], ["Sc", 0.2509, 0.3196, 0.6732], ["O", 0.1344, 0.0018, 0.41], ["O", 0.5857, 0.3487, 0.2474], ["O", 0.5957, 0.4376, 0.4915], ["O", 0.5313, 0.3592, 0.7382], ["O", 0.2718, 0.2154, 0.8237], ["O", 0.6528, 0.7437, 0.0216], ["O", 0.3859, 0.9452, 0.4219], ["Ti", 0.9463, 0.458, 0.7017], ["O", 0.7293, 0.152, 0.2031], ["O", 0.5574, 0.9848, 0.2363], ["O", 0.5839, 0.9621, 0.5707], ["O", 0.7417, 0.9558, 0.3876], ["Sc", 0.6497, 0.0701, 0.7258], ["O", 0.7476, 0.7621, 0.559], ["O", 0.993, 0.1155, 0.8697], ["O", 0.7052, 0.2016, 0.8479], ["Ti", 0.5686, 0.1881, 0.2289], ["Sc", 0.3246, 0.0144, 0.0525], ["O", 0.83, 0.5974, 0.1503], ["O", 0.5714, 0.788, 0.3852], ["Ti", 0.3301, 0.0832, 0.7587], ["O", 0.7322, 0.5914, 0.3685], ["Sc", 0.1703, 0.8617, 0.7235], ["O", 0.0047, 0.7643, 0.0428], ["O", 0.9929, 0.3717, 0.0999], ["Sc", 0.8646, 0.4836, 0.9917], ["O", 0.8364, 0.6678, 0.9212], ["O", 0.4345, 0.4333, 0.0095], ["Ti", 0.6972, 0.4784, 0.2099], ["O", 0.6568, 0.215, 0.6236], ["O", 0.2652, 0.4265, 0.1956], ["O", 0.2396, 0.6094, 0.0514], ["O", 0.7985, 0.9824, 0.7615], ["O", 0.4763, 0.6357, 0.8453], ["O", 0.8225, 0.3647, 0.6337], ["Sc", 0.5564, 0.5904, 0.4073], ["O", 0.9604, 0.1262, 0.1166], ["O", 0.833, 0.9244, 0.0214], ["O", 0.4861, 0.0318, 0.7971], ["O", 0.1724, 0.7697, 0.3342], ["O", 0.3783, 0.7493, 0.2031], ["Sc", 0.5132, 0.2894, 0.5568], ["Sc", 0.3456, 0.7711, 0.3785], ["Sc", 0.8264, 0.9963, 0.1926], ["Ti", 0.1114, 0.2788, 0.4036], ["O", 0.9874, 0.2099, 0.3302], ["O", 0.1633, 0.6877, 0.8118], ["Sc", 0.2716, 0.0872, 0.4879], ["Ti", 0.0568, 0.864, 0.4006], ["O", 0.3479, 0.8097, 0.7074], ["Sc", 0.9329, 0.5695, 0.3268], ["O", 0.2792, 0.9632, 0.877], ["Sc", 0.7712, 0.4331, 0.4794], ["O", 0.0683, 0.5988, 0.212], ["O", 0.5287, 0.1559, 0.395], ["O", 0.8333, 0.4058, 0.3125], ["Sc", 0.0644, 0.2227, 0.9879], ["Ti", 0.7484, 0.8001, 0.3777], ["O", 0.9769, 0.9338, 0.2669], ["Sc", 0.4446, 0.8624, 0.8524], ["O", 0.6083, 0.811, 0.7631], ["O", 0.9402, 0.6203, 0.7369], ["O", 0.5026, 0.668, 0.5697], ["O", 0.7535, 0.3839, 0.0911], ["O", 0.1096, 0.4474, 0.3963], ["O", 0.2025, 0.1578, 0.0803], ["O", 0.2294, 0.1945, 0.3322], ["Ti", 0.8208, 0.7526, 0.0691], ["O", 0.2247, 0.0133, 0.6492], ["O", 0.3366, 0.4009, 0.5255], ["O", 0.4562, 0.8929, 0.0259], ["Sc", 0.1644, 0.7574, 0.1464], ["Ti", 0.0104, 0.7038, 0.8867], ["Sc", 0.3234, 0.2985, 0.0797], ["O", 0.2515, 0.6389, 0.5324], ["O", 0.2036, 0.9328, 0.1473], ["O", 0.6603, 0.4863, 0.8666], ["Ti", 0.9055, 0.9838, 0.8748], ["O", 0.0585, 0.824, 0.5682], ["O", 0.7477, 0.8182, 0.2094], ["Ti", 0.4876, 0.4676, 0.8588]]}, "structure_after_r2scan": {"lattice_angstrom": [[11.066, -0.022, -0.322], [-0.022, 11.219, -0.188], [-0.322, -0.188, 11.213]], "sites_fractional": [["Ti", 0.1264, 0.4764, 0.1078], ["O", 0.1058, 0.425, 0.7217], ["O", 0.3837, 0.1818, 0.6219], ["Ti", 0.261, 0.4997, 0.4328], ["Sc", 0.1945, 0.5209, 0.8736], ["Ti", 0.7114, 0.3299, 0.7594], ["O", 0.1468, 0.2306, 0.5581], ["Sc", 0.3608, 0.6389, 0.674], ["Sc", 0.389, 0.5505, 0.1545], ["O", 0.8791, 0.3913, 0.8347], ["Sc", 0.5447, 0.7995, 0.159], ["O", 0.332, 0.4811, 0.7654], ["O", 0.381, 0.5641, 0.3446], ["Sc", 0.0991, 0.0675, 0.228], ["Sc", 0.9266, 0.7083, 0.5831], ["Sc", 0.6651, 0.6732, 0.8585], ["Ti", 0.6002, 0.8099, 0.5968], ["O", 0.1703, 0.3685, 0.9655], ["Sc", 0.8667, 0.2693, 0.1888], ["O", 0.5679, 0.5964, 0.1915], ["O", 0.9166, 0.7428, 0.3948], ["O", 0.9287, 0.5369, 0.5193], ["O", 0.4442, 0.1701, 0.1141], ["Ti", 0.5463, 0.9927, 0.3928], ["O", 0.0323, 0.5474, 0.9588], ["O", 0.0043, 0.8628, 0.8301], ["Sc", 0.2589, 0.3231, 0.6784], ["O", 0.1247, 0.008, 0.4191], ["O", 0.5864, 0.363, 0.2544], ["O", 0.5998, 0.4458, 0.5013], ["O", 0.5336, 0.3653, 0.7324], ["O", 0.3062, 0.2296, 0.8394], ["O", 0.6518, 0.747, 0.0154], ["O", 0.3871, 0.9462, 0.4236], ["Ti", 0.9472, 0.4596, 0.7025], ["O", 0.72, 0.1561, 0.2061], ["O", 0.5459, 0.9761, 0.2342], ["O", 0.5896, 0.9658, 0.5687], ["O", 0.7422, 0.9584, 0.3888], ["Sc", 0.6506, 0.0741, 0.7257], ["O", 0.7499, 0.7603, 0.5564], ["O", 0.9928, 0.1117, 0.8633], ["O", 0.7092, 0.2084, 0.8481], ["Ti", 0.5641, 0.203, 0.2322], ["Sc", 0.3265, 0.0115, 0.0638], ["O", 0.8326, 0.5979, 0.152], ["O", 0.5734, 0.7867, 0.3785], ["Ti", 0.3425, 0.0885, 0.7679], ["O", 0.7311, 0.5882, 0.3663], ["Sc", 0.1667, 0.8719, 0.7372], ["O", 0.0083, 0.7639, 0.0518], ["O", 0.987, 0.371, 0.098], ["Sc", 0.8563, 0.4845, 0.9874], ["O", 0.8374, 0.6689, 0.9258], ["O", 0.4348, 0.4358, 0.9997], ["Ti", 0.7006, 0.4897, 0.2045], ["O", 0.6584, 0.2168, 0.6241], ["O", 0.2691, 0.4103, 0.1757], ["O", 0.2409, 0.6017, 0.0507], ["O", 0.7911, 0.9765, 0.7713], ["O", 0.4832, 0.6354, 0.8351], ["O", 0.8232, 0.3677, 0.6267], ["Sc", 0.5571, 0.5872, 0.4067], ["O", 0.9512, 0.1243, 0.1107], ["O", 0.8301, 0.9219, 0.0286], ["O", 0.4954, 0.0275, 0.8021], ["O", 0.1758, 0.7795, 0.3433], ["O", 0.3694, 0.7405, 0.2116], ["Sc", 0.5131, 0.2941, 0.5535], ["Sc", 0.3535, 0.7662, 0.3894], ["Sc", 0.8163, 0.9973, 0.2001], ["Ti", 0.1065, 0.2699, 0.4069], ["O", 0.9778, 0.2022, 0.3279], ["O", 0.1569, 0.6903, 0.8205], ["Sc", 0.2729, 0.0841, 0.4955], ["Ti", 0.0552, 0.8663, 0.4064], ["O", 0.3354, 0.8029, 0.7186], ["Sc", 0.9471, 0.5659, 0.3266], ["O", 0.285, 0.9746, 0.8798], ["Sc", 0.7758, 0.4349, 0.4708], ["O", 0.0827, 0.5936, 0.2164], ["O", 0.5289, 0.1615, 0.3922], ["O", 0.8409, 0.4102, 0.3063], ["Sc", 0.0519, 0.2222, 0.99], ["Ti", 0.7486, 0.8014, 0.3778], ["O", 0.9718, 0.9321, 0.2661], ["Sc", 0.4486, 0.8609, 0.8556], ["O", 0.6047, 0.8096, 0.7561], ["O", 0.9297, 0.6217, 0.7378], ["O", 0.4841, 0.6876, 0.5506], ["O", 0.746, 0.3869, 0.0869], ["O", 0.1086, 0.436, 0.3858], ["O", 0.1986, 0.155, 0.074], ["O", 0.2244, 0.1876, 0.3374], ["Ti", 0.8249, 0.7575, 0.0728], ["O", 0.2323, 0.0154, 0.6563], ["O", 0.3392, 0.3978, 0.5291], ["O", 0.4416, 0.8738, 0.0296], ["Sc", 0.1751, 0.7542, 0.1571], ["Ti", 0.0088, 0.7045, 0.8935], ["Sc", 0.3219, 0.2898, 0.0367], ["O", 0.2454, 0.6292, 0.525], ["O", 0.2037, 0.9334, 0.1533], ["O", 0.6695, 0.49, 0.8706], ["Ti", 0.9039, 0.9837, 0.886], ["O", 0.0601, 0.8286, 0.5752], ["O", 0.7451, 0.8171, 0.2106], ["Ti", 0.4939, 0.4703, 0.8557]]}, "run_times": ["r²SCAN and HSE06 on the channel's crystal in our DFT code (8 atoms): 40 s on 16 vCPUs (AMD EPYC).", "melt, quench and vibrations of the glass with PET-MAD, 6 runs (108 atoms): 1,281 to 2,616 s each on 4 vCPUs (AMD EPYC, Intel Xeon).", "r²SCAN relaxation of the glass in our DFT code, 6 runs (108 atoms): 129 to 663 s each on 16 vCPUs (AMD EPYC, Intel Xeon).", "levels of the glass in our DFT code, once with HSE06 and twice with dielectric-dependent PBE0, 6 runs (108 atoms): 391 to 522 s each on 16 vCPUs (AMD EPYC, Intel Xeon).", "melt and quench of the insulator on the channel with PET-MAD, 10 runs (231 atoms): 591 to 1,131 s each on 16 vCPUs (AMD EPYC, Intel Xeon).", "r²SCAN relaxation of the stack in our DFT code, 10 runs (231 atoms): 208 to 783 s each on 16 vCPUs (AMD EPYC, Intel Xeon)."]}